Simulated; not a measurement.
{"formula": "Rb2MgNp3O12", "space_group": "C2/m", "property": "magnetic ordering temperature, exchange couplings and magnons", "method": {"name": "r²SCAN+U (U = 1 eV on Np) fit to collinear orders' energies, with a classical Monte Carlo", "program": "The DFT code and UppASD 6.0.2", "known_error": "Our tests had too few crystals with such spins to give its error."}, "notes": ["These values belong to the calculated collinear order, which may well not be the real one, and another order would have others.", "The couplings are from the energies of collinear orders, with the relaxed crystal held. 10 runs were made, in cells of up to 36 atoms. The k-meshes have 18 to 24 points.", "The Curie–Weiss temperature is much rougher than an ordering temperature, and can have the wrong sign where couplings compete.", "With the same couplings, quantum spins S would have mean-field and Curie–Weiss temperatures (S + 1)/S times as large as these classical ones.", "With a U the couplings and magnons may still be too strong. Classical spins order too low, which can hide that in the temperature.", "An element's sites are numbered as they come in the structure.", "The remaining notes are on the crystal's structure and ground state.", "The ground state's moments on neptunium are the spins alone, without the orbital moments that spin–orbit coupling brings. The real moments on neptunium, and their order, may be quite different, or they may vanish.", "With spin–orbit coupling a gap in r²SCAN+U is usually too narrow, so it needn't be nearer the real one than the gap without.", "r²SCAN+U can choose the wrong magnetic order, or give one to a crystal that really has none.", "With a U, an order of the f orbitals can distort a crystal far more than it really does."], "caution": "Some of these results are doubtful; see the notes after them.", "structure": {"cell": {"a": 12.486, "b": 7.922, "c": 7.32, "beta": 120.6}, "sites": [["Rb", "4i", 0.3674, 0, 0.6135], ["Mg", "2a", 0, 0, 0], ["Np", "2c", 0, 0, 0.5], ["Np", "4e", 0.25, 0.25, 0], ["O", "4i", 0.0625, 0, 0.3185], ["O", "4i", 0.3202, 0, 0.0604], ["O", "8j", 0.1277, 0.1885, 0.0596], ["O", "8j", 0.1324, 0.1988, 0.683]], "relaxed_in": "r²SCAN+U (U = 1 eV on Np)", "starting_structure": "a calculated one from the Alexandria database"}, "values": {"curie_temperature_K": null}, "ground_state": {"method": "r²SCAN+U", "program": "dft", "energy_above_hull_meV_per_atom": 60, "magnetic_order": "ferromagnetic", "kind_of_order_is_decided_in_this_method": false}, "notes_on_the_results": {"notes": ["Because of the f moments of Np, none of the figures below is given as a value.", "They are fitted to E = −Σ J e·e over pairs of unit vectors, so a positive J favours parallel spins. There are 4 couplings, out to 7.9 Å, which take in those of longer bonds. Of the couplings, 1 is too small to tell from none, and taken as none. The fit misses the energies by 0.00 meV per spin, where those energies span 0.35 meV per spin. The spins are Np1 1.0 μB, by the orders' net moments. Spin–orbit coupling is left out, and the functional describes the f moments of Np badly, so what follows may be far from the truth.", "The chief couplings in meV, each with the first atom's number of such neighbours: Np1–Np1 0.00 (2 at 7.32 Å), +0.09 (4 at 7.86 Å), 0.00 (2 at 7.92 Å).", "All of one atom's couplings add up to: Np1 +0.35 meV.", "Cooled in UppASD, the model ends in another collinear order, under 0.01 meV per spin below this order. That gain is 0.8% of the cooled state's energy. In that state the Np1–Np1 pairs at 7.32 Å that are parallel in this order have a mean cosine of −1.00.", "In a classical Monte Carlo (UppASD) the cooled state orders at 0.66 K, against 1.4 K in mean field. That state isn't the collinear order that was calculated. In one direction its order has next to no stiffness, since its layers or chains are hardly coupled or since couplings cancel, and a lone layer or chain of such spins never quite orders. So the Monte Carlo's figure is only an estimate: the temperature at which the order spreads across the finite sample that was simulated, or across one of its layers. Whether and where the real crystal orders would depend on its anisotropy and on quantum fluctuations, which are left out. The Curie–Weiss temperature is +1.3 K for these classical spins.", "The remaining notes are on the crystal's structure and ground state.", "The crystal's relaxation began in space group R-3m with 18 atoms in the primitive cell, and didn't keep that symmetry.", "The magnetic order is undecided, since the lowest states are too close to rank with confidence. The spins lie 7.3 Å or more apart and hardly couple, so they would be paramagnetic at all but the lowest temperatures."]}, "run_times": {"this_property": ["r²SCAN+U single point, 10 runs (36 atoms, spin-polarised): from 34 s (18 k-points) to 97 s (24 k-points) on 16 vCPUs, summing to 12 min.", "UppASD, classical Heisenberg Monte Carlo temperature scan with the model's ground state (1 spin and 4 couplings per cell, supercells of some thousands of spins): 35 s on 16 vCPUs (AMD EPYC).", "Together these used 3.2 vCPU-hours."]}}